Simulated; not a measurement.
{"formula": "Ni2NbSn", "space_group": "Fm-3m", "property": "relaxed structure and ground state", "method": {"name": "PBE0", "program": "dft", "in_general": "The crystal is relaxed with density functional theory in a plane-wave PAW code, using PBE0, a hybrid functional with a quarter of exact exchange, with spin. DFT starts from a learned potential's guess (PET-MAD or PET-OMat) where that lies near the starting structure, and from the starting structure too where the guess goes far. A few collinear magnetic orders are tried wherever a moment survives, and the relaxation keeps the starting symmetry unless such an order lowers it. All this is at 0 K, for perfectly ordered crystals, without zero-point energy, spin–orbit coupling, a Hubbard U or long-range dispersion forces. Here r²SCAN relaxes each crystal first and searches its magnetic orders. PBE0 then relaxes it again on a coarser k-mesh, and its energy is corrected to the usual mesh by the change that r²SCAN shows between the two. In HSE06, where we tested it, that leaves an error of about 2 meV per atom in an insulator, and up to 20 in a metal. Where both functionals give a crystal no moments and a gap of over 0.15 eV, and r²SCAN shows that the coarser mesh displaces its structure, that is corrected in the same way.", "caveats": ["Elemental Ni's magnetic order and energy are in doubt, since its d orbitals have several states. In our tests in HSE06, a ferromagnet of lower symmetry lay 0.05 eV per atom below the cubic one that was compared."]}, "notes": ["PBE0 began from r²SCAN's result, and ran on a coarser k-mesh. Its energy is corrected to the usual mesh by the change that r²SCAN shows between the two, which in a metal leaves it uncertain by 5 to 20 meV per atom.", "Elemental Ni's magnetic order and energy are in doubt, since its d orbitals have several states. In our tests in HSE06, a ferromagnet of lower symmetry lay 0.05 eV per atom below the cubic one that was compared."], "values": {"volume_Å3_per_atom": 14.4, "density_g_per_cm3": 9.48, "formation_energy_eV_per_atom": -0.301, "band_gap_eV": 0.0, "magnetic_order": "none"}, "structure": {"cell": {"a": 6.131}, "sites": [["Ni", "8c", 0.25, 0.25, 0.25], ["Nb", "4a", 0, 0, 0], ["Sn", "4b", 0.5, 0.5, 0.5]], "relaxed_in": "PBE0", "starting_structure": "a measured one from the Crystallography Open Database", "before_relaxation": {"space_group": "Fm-3m", "cell": {"a": 6.179}, "sites": [["Ni", "8c", 0.25, 0.25, 0.25], ["Nb", "4a", 0, 0, 0], ["Sn", "4b", 0.5, 0.5, 0.5]]}}, "measured": ["Measured at an unlisted temperature: a = 6.179 Å (Wernick et al., Materials Letters 2, 90, 1983; COD 1539316). The relaxed volume is 2.3% smaller."], "notes_on_the_results": {"notes": ["Relaxed Ni₂NbSn: space group Fm-3m, 4 atoms in the primitive cell, 14.40 Å³ per atom, 9.48 g/cm³", "Neighbours: Ni has 4 Sn at 2.65 Å, 4 Nb at 2.65 Å and 6 Ni at 3.07 Å. Nb has 8 Ni at 2.65 Å and 6 Sn at 3.07 Å. Sn has 8 Ni at 2.65 Å and 6 Nb at 3.07 Å.", "Formation energy: −0.301 eV per atom, from fcc Ni (space group Fm-3m, antiferromagnetic in the lowest state that our search found in PBE0, unlike the real metal), bcc Nb (space group Im-3m) and grey Sn (space group Fd-3m).", "Magnetism: no moments. No lower state with moments came from a search in r²SCAN, or from a start with high spins in PBE0.", "r²SCAN had relaxed the crystal to 14.53 Å³ per atom.", "Band gap (PBE0): none, so it is a metal."]}, "run_times": {"this_calculation": ["r²SCAN single point, 9 runs: from 4 s (4 atoms, 8×8×8 k-mesh, spin-polarised, light settings) to 11 s (8 atoms, 256 k-points, spin-polarised, light settings) on 4 vCPUs (Intel Xeon), summing to 65 s.", "r²SCAN relaxation, 2 runs (4 atoms): 8 s (9×9×9 k-mesh, 5 steps) and 17 s (15×15×15 k-mesh, 4 steps) on 4 vCPUs (Intel Xeon).", "PBE0 single point, 3 runs (4 atoms, 7×7×7 k-mesh): from 35 s to 79 s (spin-polarised) on 16 vCPUs, summing to 3.1 min.", "PBE0 relaxation (4 atoms, 7×7×7 k-mesh, 4 steps): 73 s on 16 vCPUs (Intel Xeon).", "Together these used 75 vCPU-minutes."]}}